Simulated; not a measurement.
{"formula": "AcCl3", "space_group": "P6_3/m", "property": "point defect", "of": {"defect": "S on Cl's site"}, "method": {"name": "r²SCAN+rVV10 supercell at one k-point, searched from several starting structures in PBEsol, corrected for its size, and set against HSE06's band edges", "program": "VASP 6.6.1, with our DFT code for the band edges and the permittivity, and pydefect 0.10.1 for the correction", "known_error": "Twenty-four acceptors' levels were 0.26 eV from measured ones on average, and mostly too deep; formation energies were 0.5 eV off for Schottky and Frenkel pairs, nearly all in halides, and a like calculation of neutral oxygen vacancies was 0.8 eV off."}, "notes": ["Charges from +3 to −1 were calculated, in a supercell of 48 atoms whose images lie 11.9 Å apart. There, at one mean-value k-point, away from Γ, VASP relaxed 15 defect structures with PBEsol, and then, with r²SCAN+rVV10, the best at each charge that the defect held. A relaxation stops, often at its first step in the second functional, once it is predicted to gain under 4 meV more in the first or 8 meV in the second, and that gain is counted. One that runs out of steps may have up to 50 meV left. The size correction (after Kumagai and Oba) uses a static permittivity of 7.0 to 9.3 by axis.", "The remaining notes are on the crystal's structure and ground state.", "The gap of a halide in r²SCAN+rVV10 is typically 25 to 35% too narrow, by our tests."], "caution": "Some of these results are doubtful; see the notes after them.", "values": {"host_band_gap_eV": 6.37, "stable_charges": [3, 1, 0, -1], "transition_levels": [{"charges": "+3/+1", "above_valence_band_eV": 0.95, "below_conduction_band_eV": 5.42}, {"charges": "+1/0", "above_valence_band_eV": 1.73, "below_conduction_band_eV": 4.64}, {"charges": "0/-1", "above_valence_band_eV": 2.55, "below_conduction_band_eV": 3.82}], "formation_energy_with_fermi_level_at_valence_band_top_eV": {"+3": -2.22, "+2": -1.09, "+1": -0.32, "0": 1.41, "-1": 3.96}, "formation_energy_with_fermi_level_in_mid_gap_eV": 0.78, "growth_for_these_energies": {"favours_the_defect": "most", "chemical_potentials_from_elements_at_0_K_eV": {"S": 0.0, "Cl": -1.75}, "in_equilibrium_with": ["elemental S", "solid AcS₂ (structure by analogy)"]}, "unpaired_electrons": {"+3": 0, "+1": 0, "0": 1, "-1": 0}, "capture_of_a_carrier": {"charge_before": 0, "captures": "electron", "zero_phonon_line_eV": 3.82, "relaxation_energy_eV": 0.98, "mean_phonon_energy_meV": 18, "huang_rhys_factor": 52.8, "classical_barrier_to_nonradiative_capture_eV": 2.07, "emission_peak_if_radiative_eV": 2.84, "emission_width_at_300_K_eV": 0.54}}, "structure": {"cell": {"a": 7.615, "c": 4.553}, "sites": [["Ac", "2c", "1/3", "2/3", 0.25], ["Cl", "6h", 0.3861, 0.0867, 0.25]], "relaxed_in": "r²SCAN+rVV10", "starting_structure": "a measured one from the Crystallography Open Database"}, "ground_state": {"method": "r²SCAN+rVV10", "program": "our DFT code", "energy_above_hull_meV_per_atom": 0, "magnetic_order": "none"}, "notes_on_the_results": {"notes": ["Aligned by the mean electrostatic potential, HSE06's valence-band top lies 0.57 eV below r²SCAN+rVV10's, and its conduction-band bottom 0.22 eV above r²SCAN+rVV10's, whose gap is 5.58 eV with the supercell's settings. These values leave out spin–orbit coupling, which narrows the ground state's gap by 0.05 eV. Unless it is said below, a deep level stays put while those edges move, so its depth changes by that edge's shift.", "The level (+3/+1) takes more than one electron at once (negative U), and there the charge +2 lies 0.18 eV higher.", "At a charge of −1, it has 3 Ac at 2.87 Å and 8 Cl at 3.54 to 3.59 Å, where Cl had 3 Ac at 3.02 to 3.04 Å and 8 Cl at 3.50 Å. At a charge of 0, with one unpaired electron and 83% of the atoms' spin on one S, it has 3 Ac at 3.02 Å and 8 Cl at 3.30 to 3.58 Å, where Cl had 3 Ac at 3.02 to 3.04 Å and 8 Cl at 3.50 Å. At a charge of +1, it has 5 Cl at 2.10 to 3.58 Å and 2 Ac at 3.03 to 3.12 Å, where Cl had 3 Ac at 3.02 to 3.04 Å and 8 Cl at 3.50 Å (of which 1 Ac is now 3.42 Å away and 3 Cl are now 3.81 to 4.02 Å away), and lies 0.7 Å off the site, and one Cl atom has moved 0.8 Å towards the defect's site. At a charge of +3, it has 4 Cl at 2.04 to 3.26 Å, where Cl had 3 Ac at 3.02 to 3.04 Å and 8 Cl at 3.50 Å (of which 3 Ac are now 3.79 to 4.23 Å away and 4 Cl are now 4.14 to 4.78 Å away), and lies 1.4 Å off the site, and 2 Cl atoms have moved 1.1 to 1.2 Å towards the defect's site.", "At a charge of 0 the defect can capture an electron from the conduction-band bottom, which frees 3.82 eV. The atoms then move, by 5.8 amu^½ Å in mass-weighted distance, and give 0.98 eV to phonons, so the emission peaks at 2.84 eV. Of that relaxation, 0.33 eV is the correction for the cell's size, mostly for the ions' polarisation beyond it. The motion and its forces are only those within the cell. By the forces that set off that motion, the phonons' mean energy is 18 meV, and so the Huang–Rhys factor is 53. That makes the band 0.32 eV wide at half its height in the cold, and 0.54 eV at 300 K. The two states' parabolas cross 2.1 eV up, which is the classical barrier to capture without light. Any error in HSE06's gap passes into these energies. Stiff modes rule the phonons' mean energy, so the Huang–Rhys factor is a lower bound. In our tests in GaN, this method's emission peaks were 0.15 to 0.9 eV too low.", "Cl₂ is taken as no richer than at 1000 K and 1 bar, and all else is at 0 K. With the Fermi level less than 0.74 eV above the valence-band top, or less than 2.41 eV below the conduction-band bottom, its energy is below zero, so it would form until it had pushed the Fermi level back.", "The size correction reaches 1.9 eV, so the energy at a charge of +3 is less sure. Only the nearest neighbours are listed, so longer bonds may be left out. HSE06 often makes so wide a gap too narrow, by a few tenths of an eV or, in the widest, by over 2 eV, so levels may lie further from one edge or both than is given, and one just inside the true gap may be missed. The edges' error also passes into the formation energies of charged states, and of those with a shallow or localised carrier.", "The remaining notes are on the crystal's structure and ground state.", "Learned potentials relaxed some other structures of this formula and put them higher, and DFT didn't calculate them, so one may still be lower."]}, "run_times": {"this_property": ["Our DFT code, r²SCAN single point, 2 runs (8 atoms): 4 s (45 k-points) and 9 s (200 k-points) on 4 vCPUs (AMD EPYC).", "Our DFT code, r²SCAN single point with band energies, 3 runs (8 atoms): from 4 s (45 k-points, bands at 11 k-points) to 10 s (112 k-points, bands at 4 k-points) on 4 vCPUs (AMD EPYC), summing to 23 s.", "Our DFT code, HSE06 single point with band energies (8 atoms, 36 k-points, bands at 1 k-point): 40 s on 16 vCPUs (AMD EPYC).", "Our DFT code, r²SCAN DFPT Γ-point phonons, permittivity and Born charges with their ground state (8 atoms, 45 k-points, 96-point k-mesh for the field's response in a reduced basis, 640-point k-mesh for the sum of the electric susceptibility): 2.0 min on 16 vCPUs (AMD EPYC).", "pydefect, finite-size charge corrections, 18 runs: 2 to 3 s each on 4 vCPUs (Intel Xeon), summing to 40 s.", "Its runs, timed or not, include those on the perfect crystal, and any on an element, but not those behind its hull of competing phases."]}}